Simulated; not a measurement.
{"material": "amorphous Si₈₉B₁₁ oxynitride with 87% N", "family": "silicate glasses and oxynitrides", "design": {"base": "Si", "second": "B", "second_percent": 11, "third": null, "third_percent": 0, "fourth": null, "fourth_percent": 0, "nitrogen": 87}, "nominal_atomic_percent": {"B": 4.67, "N": 50.06, "O": 7.48, "Si": 37.79}, "method": "One cell of this glass, which learned potentials quenched from the melt and DFT then relaxed. One cell's values scatter about the glass's. Springs kept the hot anions from pairing. So fast a quench leaves more disorder than a real glass has, and the composition may really crystallise or unmix. VASP then calculated the cells in r²SCAN+rVV10 at one k-point, without spin. A cell counts as relaxed if no force is over 0.15 eV/Å. A learned potential proposes how the ions follow a strain or a field, and directions in which it slides are pinned. That can leave one cell's modulus a fifth too high. The moduli are Voigt's averages, an upper bound. Neighbours are counted within 1.32 times the cation's usual distance to its three nearest anions, and their means are over the cations. The mean bond length averages each kind of bond's median. The formation energy is from the elements' crystals and molecules, whose runs had their own cutoff and k-meshes, with no correction. The electrons' responses are plain r²SCAN's. The spectrum is of independent electrons on a finer mesh, with the empty bands raised by HSE06's shift. Tauc's line is fitted where α is 30,000 to 200,000 per cm, and no gap is given where it ends well below the cells' lowest transitions. The index is at 633 nm, from ε∞ in a finite field, with that spectrum's dispersion.", "check_against_measurements": {"summary": "Against measurements on dense films and bulk glasses of oxides and oxynitrides, this method's mean error, and its root-mean-square error in a change, were: density 1% low and 5% (45 cases); Young's modulus 18% low and 21% (29 cases); index 1% high and 3% (34 cases); dielectric constant κ 3% low and 37% (76 cases); Tauc gap 13% low and 23% (31 cases, and 1 with no value). Over amorphous materials of all sorts, they were 1% high and 2% for 50 bond lengths, and 1% high and 13% for 53 coordination numbers. No formation energy or thermal conductivity was compared.", "properties": {"density": {"bar": "met", "least_change_taken_as_resolved": "12%"}, "Young's modulus": {"bar": "missed, with an error in a change of 21% (23% among films), against a bar of 11% and 64% for predicting no change", "least_change_taken_as_resolved": "26%"}, "refractive index": {"bar": "missed, with an error in a change of 4.1% among films, against a bar of 3.5% and 19% for predicting no change", "least_change_taken_as_resolved": "7%"}, "dielectric constant κ": {"bar": "missed, with an error in a change of 37% (45% among films), against a bar of 15% and 90% for predicting no change", "least_change_taken_as_resolved": "57%"}, "Tauc gap": {"bar": "missed, with an error in a change of 23%, against a bar of 9% and 39% for predicting no change", "least_change_taken_as_resolved": "26%"}, "mean bond length": {"bar": "missed, with an error in a change of 2.7% among films, against a bar of 2% and 22% for predicting no change", "least_change_taken_as_resolved": "4%"}, "mean coordination number": {"bar": "missed, with an error in a change of 13% (15% among films), against a bar of 10% and 69% for predicting no change", "least_change_taken_as_resolved": "17%"}}}, "atoms_in_the_cell": {"B": 5, "N": 49, "O": 8, "Si": 37}, "density_g_per_cm3": 2.834, "youngs_modulus_gpa": 230.426, "mean_coordination": 3.905, "mean_bond_length_angstrom": 1.7, "formation_energy_ev_per_atom": -1.286, "static_dielectric_constant": 7.151, "refractive_index": 1.932, "tauc_gap_ev": 4.911, "bulk_modulus_gpa": 144.717, "shear_modulus_gpa": 93.318, "electronic_dielectric_constant": 3.637, "hse06_gap_between_levels_at_gamma_ev": 4.163, "failures": [], "structure_from_the_learned_potential": {"cubic_cell_side_angstrom": 10.388, "positions_angstrom": {"B": [[5.098, 0.619, 8.411], [6.964, 7.264, 9.943], [10.277, 5.947, 9.123], [3.542, 7.152, 8.964], [4.342, 3.76, 1.219]], "N": [[7.631, 10.036, 0.976], [7.618, 8.338, 9.156], [4.622, 7.477, 2.829], [0.43, 3.633, 2.796], [9.991, 7.058, 10.072], [9.29, 4.957, 4.95], [6.254, 7.463, 0.829], [3.045, 0.73, 5.774], [2.833, 4.086, 1.108], [0.469, 9.865, 5.206], [4.268, 6.045, 5.435], [4.547, 2.493, 0.66], [4.748, 1.853, 7.787], [6.918, 6.207, 3.43], [3.514, 2.096, 3.554], [1.001, 5.079, 9.4], [0.139, 10.186, 0.334], [5.872, 1.292, 5.164], [9.397, 6.15, 7.943], [0.893, 2.33, 5.064], [5.34, 3.866, 4.102], [1.042, 2.351, 0.161], [2.684, 8.682, 6.679], [5.263, 4.819, 1.531], [10.085, 2.8, 8.143], [0.692, 0.76, 2.738], [6.52, 1.543, 2.715], [7.756, 3.986, 2.802], [6.622, 5.905, 9.579], [2.646, 3.131, 8.833], [10.226, 8.692, 7.638], [3.297, 3.453, 6.019], [8.9, 1.919, 4.275], [9.046, 1.973, 1.408], [5.012, 4.57, 7.85], [4.56, 7.26, 7.946], [3.731, 6.248, 10.079], [5.499, 8.248, 5.557], [1.427, 6.092, 1.557], [4.848, 10.085, 1.916], [8.546, 7.621, 5.61], [5.17, 10.031, 7.358], [8.32, 0.786, 9.209], [6.981, 5.639, 6.842], [8.072, 9.994, 5.716], [5.544, 0.198, 9.705], [2.914, 0.776, 0.13], [3.079, 8.761, 4.152], [6.987, 8.925, 3.344]], "O": [[2.314, 7.851, 9.032], [1.564, 0.058, 8.414], [7.508, 3.458, 8.856], [2.639, 4.923, 3.802], [9.292, 6.14, 2.259], [10.337, 8.374, 2.217], [7.885, 2.084, 6.814], [2.341, 9.086, 1.64]], "Si": [[2.266, 9.647, 5.353], [8.952, 0.587, 0.418], [5.337, 6.036, 0.342], [4.672, 0.92, 6.33], [10.103, 3.452, 4.489], [6.319, 7.542, 2.531], [10.352, 6.966, 1.383], [5.179, 2.141, 3.791], [4.531, 0.743, 0.59], [3.892, 3.313, 7.66], [8.009, 2.347, 2.696], [6.205, 4.707, 2.948], [7.592, 1.23, 5.519], [3.691, 8.941, 2.541], [6.55, 10.236, 2.302], [0.829, 9.67, 1.835], [5.231, 5.99, 6.883], [1.373, 0.632, 9.897], [2.869, 2.535, 0.066], [7.138, 9.963, 9.7], [2.638, 2.195, 4.996], [7.153, 8.641, 5.069], [8.535, 2.277, 8.299], [2.259, 5.512, 0.17], [8.599, 6.03, 6.365], [4.465, 8.602, 6.945], [1.573, 8.876, 7.954], [0.301, 2.24, 1.761], [9.53, 9.045, 6.07], [3.889, 4.51, 4.8], [1.793, 4.668, 2.469], [8.475, 5.422, 3.419], [9.194, 7.762, 8.7], [6.685, 4.727, 8.331], [0.122, 0.947, 4.352], [4.298, 7.513, 4.514], [0.932, 3.408, 8.969]]}}, "structure_relaxed_by_dft": {"cubic_cell_side_angstrom": 10.378, "positions_angstrom": {"B": [[5.092, 0.619, 8.404], [6.964, 7.257, 9.923], [10.271, 5.94, 9.12], [3.55, 7.135, 8.961], [4.343, 3.757, 1.224]], "N": [[7.615, 10.029, 0.964], [7.605, 8.33, 9.126], [4.624, 7.471, 2.826], [0.42, 3.633, 2.791], [9.98, 7.055, 10.072], [9.297, 4.955, 4.947], [6.254, 7.461, 0.823], [3.042, 0.724, 5.771], [2.823, 4.082, 1.117], [0.469, 9.852, 5.202], [4.261, 6.04, 5.434], [4.553, 2.495, 0.657], [4.736, 1.85, 7.78], [6.914, 6.204, 3.433], [3.493, 2.101, 3.547], [1.004, 5.074, 9.393], [0.131, 10.185, 0.321], [5.865, 1.302, 5.158], [9.394, 6.15, 7.941], [0.886, 2.323, 5.061], [5.316, 3.866, 4.089], [1.036, 2.356, 0.16], [2.685, 8.658, 6.672], [5.263, 4.813, 1.531], [10.085, 2.787, 8.131], [0.685, 0.76, 2.734], [6.504, 1.54, 2.706], [7.754, 3.98, 2.819], [6.636, 5.892, 9.567], [2.641, 3.129, 8.828], [10.223, 8.686, 7.631], [3.292, 3.447, 6.017], [8.888, 1.915, 4.261], [9.032, 1.964, 1.404], [5.017, 4.558, 7.837], [4.561, 7.247, 7.94], [3.74, 6.23, 10.07], [5.506, 8.23, 5.554], [1.42, 6.096, 1.564], [4.838, 10.069, 1.918], [8.544, 7.621, 5.619], [5.176, 10.017, 7.351], [8.299, 0.784, 9.185], [6.985, 5.622, 6.827], [8.067, 9.993, 5.705], [5.523, 0.186, 9.695], [2.898, 0.78, 0.155], [3.083, 8.758, 4.147], [6.987, 8.92, 3.341]], "O": [[2.322, 7.846, 9.039], [1.591, 0.055, 8.402], [7.508, 3.45, 8.853], [2.621, 4.93, 3.803], [9.284, 6.135, 2.261], [10.314, 8.387, 2.221], [7.877, 2.098, 6.795], [2.334, 9.065, 1.631]], "Si": [[2.267, 9.632, 5.352], [8.933, 0.587, 0.406], [5.35, 6.023, 0.34], [4.669, 0.919, 6.326], [10.095, 3.445, 4.481], [6.321, 7.535, 2.524], [10.339, 6.974, 1.389], [5.163, 2.139, 3.782], [4.522, 0.745, 0.593], [3.885, 3.31, 7.659], [7.993, 2.342, 2.686], [6.201, 4.703, 2.949], [7.584, 1.237, 5.506], [3.684, 8.924, 2.534], [6.542, 10.224, 2.295], [0.828, 9.671, 1.82], [5.238, 5.988, 6.875], [1.37, 0.634, 9.881], [2.867, 2.54, 0.081], [7.118, 9.946, 9.679], [2.628, 2.189, 4.999], [7.152, 8.634, 5.063], [8.531, 2.271, 8.284], [2.255, 5.516, 0.174], [8.602, 6.022, 6.362], [4.468, 8.591, 6.942], [1.579, 8.858, 7.951], [0.297, 2.236, 1.759], [9.521, 9.043, 6.068], [3.872, 4.511, 4.801], [1.778, 4.668, 2.469], [8.469, 5.42, 3.423], [9.188, 7.761, 8.697], [6.688, 4.719, 8.319], [0.12, 0.938, 4.349], [4.296, 7.502, 4.507], [0.93, 3.402, 8.976]]}}, "run_times": ["melt and quench on the learned potential PET-MAD-S 1.6 (with VASP's single points, to correct its pressure), 6 runs (97 to 101 atoms): 4,628 to 10,215 s each on 4 vCPUs (AMD EPYC, Intel Xeon).", "r²SCAN+rVV10 relaxation in VASP, 6 runs (97 to 101 atoms): 220 to 420 s each on 16 vCPUs (AMD EPYC, Intel Xeon).", "r²SCAN response to a field in VASP, 4 runs (97 to 101 atoms): 523 to 797 s each on 16 vCPUs (AMD EPYC, Intel Xeon).", "r²SCAN+rVV10 force constants in VASP, 4 runs (97 to 101 atoms): 372 to 592 s each on 16 vCPUs (AMD EPYC, Intel Xeon).", "r²SCAN+rVV10 elastic constants in VASP, 6 runs (97 to 101 atoms): 273 to 778 s each on 16 vCPUs (AMD EPYC, Intel Xeon).", "HSE06 levels in VASP, 4 runs (97 to 101 atoms): 113 to 167 s each on 16 vCPUs (AMD EPYC, Intel Xeon).", "r²SCAN optical spectrum in VASP, 4 runs (97 to 101 atoms): 277 to 470 s each on 16 vCPUs (AMD EPYC, Intel Xeon)."]}